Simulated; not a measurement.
{"film": "amorphous In–Al–Zn oxide (In:Al:Zn = 1:1:1)", "atoms_in_a_cell": {"In": 22, "Al": 22, "Zn": 22, "O": 88}, "method": "Plane-wave PAW calculations in our DFT code, on periodic amorphous cells of 52 to 72 metal atoms, which a learned potential quenched and r²SCAN relaxed. The other methods are single points there, and the nuclei are at rest. DD-PBE0 has 1/ε∞ of exact exchange, and HISS is a double range-separated hybrid. DD-RSH-CAM has Thomas and Fermi's range here, counting any filled outer d shells, which isn't fitted to ε(q) as the published method's is. In the gaps that share is 0.304 and that range 1.25 Å⁻¹, while for ε∞ DD-PBE0's share is 1.11 over r²SCAN's ε∞ of the cell. The structures are from the one k-point (¼, ¼, ¼), and the levels and masses from a 2×2×2 mesh that includes Γ. Permittivities are by perturbation theory, with the field on a shifted 2×2×2 mesh in r²SCAN, and at that one k-point in DD-PBE0, which lowered a hybrid's ε∞ by 1% in a cell of InGaZnO₄. The middle of the smooth cutoff is at 540 eV, or 510 in the hybrids and 570 in TASK, and the ageing's trials were at 330.", "film's_making": "The film is modelled by 6 cubic and periodic cells of 154 atoms, with no surface and no hydrogen of their own. They're fully oxidised (In at +3, Al at +3, Zn at +2), so no cation dopes them, and they have no carriers. A learned potential cooled each from a melt, at 30 K/ps from 1,900 to 700 K, at no pressure. Its cations began mixed at random, and cells so small can't show whether they would separate. r²SCAN relaxed the cells to zero pressure, though a cube keeps a shear stress, mostly of 1 to 2 GPa, and aged them: it put a vacancy (neutral, and +2) or a proton at each O, or a hydride beside each metal atom, relaxed, undid that and relaxed again, and kept forms that were over 0.04 eV lower with no O–O or metal–metal bond. A wider search can still find lower ones. A sputtered or ALD film isn't made so, and its structure may differ.", "definitions": "The gap is from the highest filled level to the lowest empty one. The former is a localised tail state, so it isn't a Tauc gap. An edge's zero is the electrostatic potential within 0.5 Å of the O nuclei, less the free atom's, as a mean. It depends on the PAW datasets, so only changes between films in one method mean anything. Those aren't band offsets, since the zero moves with O's neighbours, as a core level does. The mass is the mean of three at the conduction band's minimum, with no carriers. The ions' part is harmonic and at fixed strain, and one soft mode can raise it greatly, so a film's is its cells' median. A metal atom is bonded to each O within 2.65 Å for In, 2.35 Å for Al and 2.5 Å for Zn. The number of atoms that a state is spread over is the inverse of the sum of their shares' squares. Bragg strength is the mean of the three largest |⟨exp(ik·r)⟩|², and crystal-like atoms are counted by Steinhardt's q₆, each for the more ordered of the cations and the anions. A cell that passed 0.35 or 25% was dropped.", "known_errors": "The following tests are of the same methods in amorphous In–Ga–Zn oxides, and not in this film. In one cell of InGaZnO₄, Γ alone gave gaps within 0.05 eV (1.1%) of this mesh's in r²SCAN, TASK, HSE06, PBE0, DD-RSH-CAM and G₀W₀, and finer meshes raised r²SCAN's ε∞ by 0.4%. G₀W₀'s gap there, at Γ, was 21% wider from HSE06 than from r²SCAN. Before any ageing, eight cells of InGaZnO₄ that were three times as large had mean gaps at Γ 11 ± 4% narrower in r²SCAN and 7 ± 2% in HSE06 than eight of 168 atoms (with standard errors). So the gap isn't converged in size, probably since a larger cell holds a deeper tail state. In r²SCAN those cells were 1.3 ± 0.8% denser, and their mean bonds 0.1 to 0.2% longer. For ten cells drawn at random across the films, r²SCAN in VASP (at 600 eV, with its own PAW datasets) gave gaps at Γ 1.2 to 2.7% narrower than our DFT code's, and pressures of 0.8 to 1.1 GPa, which our DFT code's stiffnesses turn into 0.8 to 1.2% more volume. With harder datasets, at 750 eV and Γ alone, one of them had −0.6 GPa.", "lab_check": "Measured amorphous oxides with Sn, Si or Mg were compared with the nearest of our films, or with a mean of two. Films with W, Al, Hf or any other added cation weren't checked, nor were any masses, edges or permittivities. Four densities, of In–Si and In–Sn oxides, were 7.2% off in r²SCAN (root mean square), and their changes by 60% of the measured ones, which misses our bars of 5 and 50%. In–Si's three were 5 to 9% too high and In–Sn's 4% too low, but they were measured in different ways. With no bar set, ours were 16 and 21% denser than an ALD Sn–Zn oxide and SnO₂ from solution. The peaks of nine In–O, Sn–O and Zn–O bond lengths were 0.8% off (root mean square), within our bar of 2%. Against six measured gaps of oxides with Sn or Mg, HSE06's were 17 to 45% too narrow (31% on average), which misses our bar of 15%, r²SCAN's 63% and TASK's 36%, while DD-RSH-CAM's were on average 18% too wide. HISS's and DD-PBE0's were 12 and 15% off, either way (root mean squares). No method gave the changes from film to film better than guessing none, though the papers' ways of reading a gap differ by about as much as their films do. A measured gap is an extrapolated onset, which leaves out the tail states that set these.", "cell": 4, "structure_in_r²SCAN": {"cube's_side_Å": 12.4223, "positions_Å": ["In 0.731 10.145 7.196", "In 5.393 6.797 4.592", "In 5.285 4.684 1.705", "In 1.505 5.396 2.829", "In 4.887 11.463 8.214", "In 10.108 8.842 8.648", "In 8.651 12.011 7.396", "In 2.014 12.297 9.608", "In 8.514 11.195 3.086", "In 2.867 3.159 11.114", "In 3.717 3.486 4.790", "In 10.992 7.023 4.207", "In 5.395 5.127 10.532", "In 6.056 1.496 10.096", "In 10.173 2.362 7.259", "In 6.387 2.196 6.413", "In 4.733 5.231 7.278", "In 2.994 0.403 5.562", "In 2.452 6.540 12.127", "In 12.188 2.617 9.753", "In 1.284 3.761 6.583", "In 2.134 7.138 5.301", "Al 0.991 8.426 1.850", "Al 1.961 8.561 9.767", "Al 11.933 8.436 11.479", "Al 4.199 0.337 12.294", "Al 7.681 3.944 8.725", "Al 5.120 10.347 4.462", "Al 7.273 1.201 0.752", "Al 7.944 6.541 1.948", "Al 0.140 7.057 7.364", "Al 10.482 0.290 4.694", "Al 7.045 8.790 12.120", "Al 0.202 1.115 2.759", "Al 9.980 9.870 5.499", "Al 8.227 2.317 3.517", "Al 10.963 3.633 3.599", "Al 2.731 2.418 1.746", "Al 8.199 7.295 4.912", "Al 9.955 8.307 1.433", "Al 11.752 0.566 12.248", "Al 9.023 1.500 10.686", "Al 7.812 7.082 9.715", "Al 7.962 10.973 9.889", "Zn 3.681 2.096 8.311", "Zn 10.214 5.515 8.592", "Zn 1.857 10.296 4.409", "Zn 0.724 5.638 9.669", "Zn 11.690 10.555 2.313", "Zn 0.089 0.575 6.671", "Zn 11.333 11.440 9.857", "Zn 3.729 7.946 2.511", "Zn 5.931 10.995 1.591", "Zn 5.265 1.303 3.084", "Zn 11.358 6.069 1.422", "Zn 10.397 5.678 11.310", "Zn 2.803 11.655 2.198", "Zn 9.154 11.182 0.040", "Zn 3.998 8.923 6.782", "Zn 8.856 4.325 5.592", "Zn 12.304 3.528 0.755", "Zn 4.950 8.075 9.629", "Zn 1.352 10.707 11.989", "Zn 8.931 3.744 0.946", "Zn 7.049 9.315 7.019", "Zn 3.787 9.461 12.164", "O 5.836 1.167 12.167", "O 11.484 4.636 9.870", "O 4.271 6.069 2.821", "O 10.639 4.579 0.388", "O 1.865 4.896 10.990", "O 10.485 0.349 6.454", "O 11.917 0.028 1.511", "O 4.862 1.549 5.015", "O 8.186 1.535 7.252", "O 10.736 7.553 12.409", "O 2.059 2.239 5.256", "O 10.306 1.770 9.410", "O 1.836 7.496 3.292", "O 7.238 5.410 9.618", "O 4.577 6.256 9.033", "O 3.351 8.016 10.803", "O 4.212 9.488 8.602", "O 7.795 2.742 9.967", "O 0.946 5.526 7.718", "O 1.211 11.650 5.761", "O 12.337 2.441 7.518", "O 6.532 7.690 10.814", "O 1.190 8.283 8.173", "O 0.404 12.162 11.136", "O 0.796 7.447 10.685", "O 8.594 2.087 12.406", "O 6.306 3.856 7.663", "O 0.303 9.338 0.349", "O 7.296 5.059 1.212", "O 6.510 10.858 3.484", "O 9.518 10.969 9.001", "O 7.789 0.212 10.388", "O 8.066 9.979 11.311", "O 2.059 4.972 4.838", "O 5.479 1.137 8.075", "O 9.442 8.511 4.561", "O 4.340 5.178 12.309", "O 0.089 7.227 5.635", "O 4.675 8.727 3.931", "O 10.977 7.095 7.963", "O 9.778 10.106 1.595", "O 3.972 7.030 6.261", "O 11.112 9.655 6.813", "O 4.656 0.050 1.731", "O 2.739 8.305 0.965", "O 7.730 11.959 1.215", "O 12.046 0.799 4.327", "O 4.167 3.054 2.631", "O 4.120 0.121 10.424", "O 1.785 3.868 1.426", "O 3.098 11.270 0.220", "O 1.276 10.210 2.621", "O 10.579 3.270 5.287", "O 9.664 6.727 2.316", "O 11.623 8.372 2.539", "O 8.435 10.475 6.071", "O 1.929 10.241 10.128", "O 5.623 9.560 0.376", "O 8.048 8.004 0.919", "O 9.379 6.069 5.276", "O 0.252 11.840 8.383", "O 1.877 2.064 9.598", "O 3.344 3.635 7.182", "O 11.797 5.229 3.329", "O 6.895 10.899 8.485", "O 3.637 11.351 4.137", "O 10.415 10.987 4.168", "O 7.219 6.810 3.497", "O 11.309 9.470 10.234", "O 7.571 3.062 4.934", "O 10.198 0.087 11.525", "O 4.661 3.189 10.051", "O 3.105 0.129 7.688", "O 2.233 9.190 5.904", "O 5.304 10.361 6.223", "O 6.955 1.996 2.322", "O 9.360 3.470 2.838", "O 6.853 7.669 5.952", "O 9.465 6.715 10.095", "O 5.229 4.789 5.259", "O 3.161 1.792 0.168", "O 9.133 4.203 7.724", "O 11.979 2.713 2.500", "O 0.822 6.562 1.129", "O 12.185 2.216 11.834", "O 8.069 8.322 8.494", "O 1.955 1.053 2.530", "O 8.992 0.743 3.854"]}, "network_in_r²SCAN": {"percent_of_atoms_by_their_number_of_bonds": {"In": {"4": 14, "5": 50, "6": 36}, "Al": {"4": 82, "5": 14, "6": 5}, "Zn": {"4": 68, "5": 32}, "O": {"3": 56, "4": 44}}, "bonds'_quartiles_Å": {"In–O": [2.108, 2.153, 2.198], "Al–O": [1.755, 1.775, 1.808], "Zn–O": [1.951, 2.004, 2.075]}, "percent_of_linked_polyhedra_that_share": {"a corner": 83, "an edge": 17, "a face": 0}, "radius_of_a_cell's_widest_void_to_the_nuclei_Å": 2.5, "Bragg_strength": 0.15, "percent_of_crystal-like_atoms": 1, "mean_Bader_charges_e": {"In": 1.94, "Al": 2.57, "Zn": 1.31, "O": -1.46}}, "edge_states_in_HSE06": {"highest_filled": {"atoms_that_it_is_spread_over": 12, "percent_on": {"In": 2, "Al": 2, "Zn": 7, "O": 89}}, "lowest_empty": {"atoms_that_it_is_spread_over": 98, "percent_on": {"In": 29, "Al": 6, "Zn": 13, "O": 52}}}, "warnings_on_these_values": ["permittivities: soft_polar_mode", "DD-PBE0's ε∞: coarse_field_mesh"], "values": {"gap, in eV": {"r²SCAN": 1.77, "TASK": 2.74, "HSE06": 2.84, "HISS": 3.73, "DD-PBE0": 4.06, "DD-RSH-CAM": 4.79}, "valence edge against a reference at the O atoms, in eV": {"r²SCAN": -10.44, "TASK": -10.97, "HSE06": -11.23, "HISS": -12.26, "DD-PBE0": -12.04, "DD-RSH-CAM": -12.82}, "conduction edge against a reference at the O atoms, in eV": {"r²SCAN": -8.67, "TASK": -8.24, "HSE06": -8.4, "HISS": -8.53, "DD-PBE0": -7.98, "DD-RSH-CAM": -8.02}, "electron's effective mass, in m₀": {"r²SCAN": 0.317, "TASK": 0.395, "HSE06": 0.335}, "optical permittivity ε∞": {"r²SCAN": 3.68, "DD-PBE0": 3.32}, "ions' part of the static permittivity": {"r²SCAN": 7.4}, "density, in g/cm³": {"r²SCAN": 5.17}, "mean In–O bond, in Å": {"r²SCAN": 2.163}, "mean Al–O bond, in Å": {"r²SCAN": 1.796}, "mean Zn–O bond, in Å": {"r²SCAN": 2.022}, "mean number of bonds of In": {"r²SCAN": 5.23}, "mean number of bonds of Al": {"r²SCAN": 4.23}, "mean number of bonds of Zn": {"r²SCAN": 4.32}, "mean number of bonds of O": {"r²SCAN": 3.44}}, "run_times": ["single points in r²SCAN, TASK, HSE06, HISS, DD-PBE0, DD-RSH-CAM, with the search for lower states, in our DFT code (154 atoms): 156 s on one H100.", "effective masses by perturbation theory, in r²SCAN, TASK and HSE06, in our DFT code (154 atoms): 23 s on one H100.", "permittivities by perturbation theory, in r²SCAN and then DD-PBE0, in our DFT code (154 atoms): 66 s on one H100."]}